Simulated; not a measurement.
{"formula": "Ca5Sn2As6", "space_group": "Pbam", "property": "point defect", "of": {"defect": "interstitial As"}, "method": {"name": "HSE06 supercell at one k-point, with the atoms held where r²SCAN+rVV10 left them after a search in PBEsol, and corrected for its size", "program": "VASP 6.6.1, with our DFT code for the band gap and the permittivities, and pydefect 0.10.1 for the correction"}, "notes": ["Charges from +1 to −3 were calculated, in a supercell of 78 atoms whose images lie 11.8 Å apart. There, at one mean-value k-point, away from Γ, VASP relaxed 16 defect structures with PBEsol, and then, with r²SCAN+rVV10, the best at each charge that the defect held. A relaxation stops, often at its first step in the second functional, once it is predicted to gain under 4 meV more in the first or 8 meV in the second, and that gain is counted. One that runs out of steps may have up to 50 meV left. The size correction (after Kumagai and Oba) uses a static permittivity of 18 to 21 by axis.", "VASP then ran HSE06 on three of the defect's structures and on the perfect cell, with the atoms held. Those are the states that were stable in r²SCAN or might become so, and the hybrid hasn't tested any other charge. The valence-band top is the perfect cell's highest level, moved by r²SCAN's step from its k-point to the true top, and the gap of 0.8 eV is HSE06's by our DFT code. These values leave out spin–orbit coupling, which hardly changes the ground state's gap.", "Each charge's spin was chosen at a k-point that splits degenerate levels, and in PBEsol unless another came close there, so a higher one may be the true one. Only its likeliest places were calculated, so a lower one may have been missed. Only the nearest neighbours are listed, so longer bonds may be left out."], "caution": "Some of these results are doubtful; see the notes after them.", "values": {"host_band_gap_eV": 0.8, "stable_charges": [0, -1], "transition_levels": [{"charges": "0/-1", "above_valence_band_eV": null, "below_conduction_band_eV": null}]}, "structure": {"cell": {"a": 11.806, "b": 13.577, "c": 4.124}, "sites": [["Ca", "2a", 0, 0, 0], ["Ca", "4g", 0.1234, 0.2396, 0], ["Ca", "4g", 0.128, 0.5656, 0], ["Sn", "4h", 0.2141, 0.8927, 0.5], ["As", "4g", 0.1259, 0.7982, 0], ["As", "4h", 0.0674, 0.3877, 0.5], ["As", "4h", 0.1693, 0.0808, 0.5]], "relaxed_in": "r²SCAN+rVV10", "starting_structure": "a calculated one from the Materials Project"}, "ground_state": {"method": "r²SCAN+rVV10", "program": "our DFT code", "energy_above_hull_meV_per_atom": 0, "magnetic_order": "none"}, "notes_on_the_results": {"notes": ["A carrier is widely spread in the hybrid. In so small a cell its exchange with itself and the size correction then make its level too deep, so that isn't settled. In our tests such acceptors came out 0.15 to 0.35 eV deeper than measured.", "As the Fermi level rises through the gap, the defect's charge goes from 0 to −1. (0/−1) isn't settled, and came out 0.30 eV above the valence-band top and 0.50 eV below the conduction-band bottom. No positive state was found to be stable in the gap (though the crossing (+1/0) lies only 0.21 eV inside the valence band).", "Counting from the valence-band top, the study from r²SCAN+rVV10's energies, in the same gap, has (0/−1) at 0.12 eV.", "At a charge of −1, it has 3 As at 2.37 to 2.84 Å and 1 Ca at 2.89 Å, and one As atom has moved 0.8 Å away from it. At a charge of 0, with one unpaired electron, it has 3 As at 2.35 to 2.79 Å, and one As atom has moved 0.7 Å away from it.", "At a charge of 0 a carrier has a wide orbital, which in so small a cell gains up to 0.07 eV too much by exchange with itself, so it may be bound that much less.", "The remaining notes are on the crystal's structure and ground state.", "At its size, the gap in r²SCAN+rVV10 is typically 20 to 40% too narrow, by our tests, and can be under half the real one."], "on_the_method": {"known_error": "This sort of defect wasn't checked systematically, but donors' levels deeper than 0.1 eV were 0.3 eV from measured ones on average, and anion vacancies' 0.5 eV."}}, "run_times": {"this_property": ["Our DFT code, r²SCAN single point (26 atoms, 20 k-points): 49 s on 4 vCPUs (AMD EPYC).", "Our DFT code, r²SCAN single point (26 atoms, 72 k-points): 22 s on 16 vCPUs (AMD EPYC).", "Our DFT code, r²SCAN single point with band energies, 2 runs (26 atoms, 40 k-points): 20 s (bands at 21 k-points) and 45 s (bands at 75 k-points) on 16 vCPUs (AMD EPYC).", "Our DFT code, HSE06 single point with band energies (26 atoms, 24 k-points, bands at 7 k-points): 7.2 min on 32 vCPUs (AMD EPYC).", "Our DFT code, r²SCAN single point with band energies (26 atoms, 32 k-points, bands at 4 k-points): 47 s on 4 vCPUs (AMD EPYC).", "Our DFT code, r²SCAN DFPT Γ-point phonons, permittivity and Born charges with their ground state (26 atoms, 72 k-points, further k-points of its own for the field's response): 9.7 min on 16 vCPUs (AMD EPYC).", "pydefect, finite-size charge corrections, 21 runs: 2 to 4 s each on 4 vCPUs, summing to 50 s.", "Its runs, timed or not, include those on the perfect crystal, and the semilocal search for the defect's structures."]}}